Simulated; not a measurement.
{"property": "XPS core-level shifts at a defect", "host": "zinc-blende InP", "formula": "InP", "space_group": "F-43m", "defect": "Ta on a site of In", "symbol": "Ta_In(+2)", "charge": 2, "series": ["Core-level shifts of the host's atoms around a guest on a site of In in zinc-blende InP"], "method": "Every value is calculated by DFT, and not measured, in the plane-wave PAW program VASP 6.6.1. The cell has 216 sites, on a lattice from r²SCAN in our DFT code, with one mean-value k-point, a cutoff of 320 eV and the PAW files In, P_GW and Ta_pv. The In that gets a hole has In_d instead, whose d shell is in the valence, both with the hole and without, but not in the relaxation or the table of atoms. The start is the lowest state of this charge in an earlier search of many sites, shapes and spins, in r²SCAN and HSE06. Its relaxation is in the meta-GGA r²SCAN, as a closed shell. That state's bonds, charges and core levels are used to choose at most three atoms, within 5.5 Å of the defect. On that structure, r²SCAN, the screened hybrid HSE06 and the GGA PBEsol give each one's binding energy as the difference of two total energies (ΔSCF), without and with a whole core hole. Its electron leaves the cell, the valence electrons relax, and the atoms and the other core electrons are held. The hole has no spin, and there is no spin–orbit coupling. Such an energy holds a constant of the PAW file, so only its shift is given, from a reference in the same supercell. Our own code aligns each cell with the perfect one by its far atoms' core levels, and takes out the potential of a charged defect's images, as Kumagai and Oba's point charges (Phys. Rev. B 89, 195205) in the crystal's calculated static permittivity. Bader charges are from critic2, with the smooth valence density summed in the whole density's basins, so they can differ from all-electron ones. The warm-ups start from neutral atoms' density, which in a charged cell draws a harmless warning from VASP's mixer (BRMIX).", "definitions": "A positive shift is to a higher binding energy. It's that between two peaks of one sample, with one Fermi level, in the limit of few defects. A defect that moves the Fermi level also moves all the peaks together, which isn't counted. A charged defect's own potential is counted, with no screening by free carriers or by a nearby defect of the other sign. The initial-state part is from the Kohn–Sham core level in the ground state, and the screening part is the rest, which is negative where the electrons screen the hole better than at the reference. The final state is the one that an SCF with a closed shell reached, and there are no satellites, widths or intensities. Few atoms lie beside a dilute defect, so a shift doesn't show that its peak could be seen. A small v is a vacancy.", "lab_check": "This method missed its lab check, whose mark was a mean miss of 25%. On 36 shifts of a host's atom with one or two known bonds changed, r²SCAN's mean miss was 0.63 eV, or 56% of the measured shifts' mean size (59% in HSE06 and 52% in PBEsol). Of the 34 that were measured at 0.3 eV or more, it gave 33 the right sign and 1 almost no shift, but it gave the smaller shift of Si–H in silicon the wrong sign. All are lines of O, C, Si, Ge or As, so no metal's line was checked, and none was measured at a lone defect in a bulk crystal. They are of the same bond at a surface, at an interface or in a film, where its strain, screening and charge differ. Our shift was too large in 13 of the 14 where our defect was charged (mostly O–H), and too small in 15 of the 22 where it was neutral. On 6 shifts between two forms of a guest, mostly in heavily doped or implanted samples, r²SCAN's mean miss was 2.55 eV (89%), with every sign right. Most of that miss is from two shifts in SiO₂ between forms of opposite charge, which it made about 2.5 times too large.", "known_error": "In our tests in r²SCAN, a cell about twice as large moved 35 shifts at 16 charged defects by a mean 0.02 eV (1.5% of their mean size) and at most 0.08, and 12 shifts at 6 neutral ones by a mean 0.04 eV (6%) and at most 0.15, at a deep defect in silicon. A cutoff of 600 eV with harder PAW files for the light elements moved 20 shifts by a mean 0.01 eV (0.7%). Like atoms' core levels in the perfect cells differ by up to 0.04 eV, and mostly by under 0.01, so a shift of under 0.1 eV means little. Searching 47 defects again, with three times the random moves, found a state that was over 0.1 eV lower at 5 of their 154 stable charges (3%), all in oxides.", "notes": ["Ta's own line isn't given, as this defect is the reference for Ta's other forms in this crystal.", "With one k-point, atoms that should be alike beside a deep defect in silicon can differ in their places and shifts, and the most shifted of them is the one given. This host's narrow gap probably gives it the same error.", "In our tests on a few gas molecules, the frozen core of this PAW file for P made P 2p shifts about 8% larger than all-electron ΔSCF's in PySCF."], "lines": [{"line": "P 2p", "atom": "P4", "which": "the P whose bonds the defect changes most, or one of several such, which is on or near a site of its own, 2.4 Å from the nearest part of the defect", "neighbours_in_r²SCAN": "1 Ta at 2.40 Å and 3 In at 2.65 Å", "Bader_charge_in_r²SCAN_e": -0.95, "against": "the line of P in the perfect crystal", "shift_eV": {"r²SCAN": 0.67, "HSE06": 0.7, "PBEsol": 0.59}, "agreement_between_methods": "The three methods agree on the sign. They span 0.11 eV, or 17% of their mean size.", "parts_in_r²SCAN_eV": {"initial_state": 0.63, "screening": 0.04}, "alignment_and_images_included_in_r²SCAN_eV": 0.32, "reference_sites_in_r²SCAN": [{"neighbours": "4 In at 2.56 Å", "Bader_charge_e": -0.82}]}, {"line": "In 3d", "atom": "In15", "which": "of the In at and around the defect, the one with the largest initial-state shift, which is on or near a site of its own, 4.2 Å from the nearest part of the defect", "neighbours_in_r²SCAN": "4 P at 2.54 to 2.66 Å", "Bader_charge_in_r²SCAN_e": 0.83, "against": "the line of In in the perfect crystal", "shift_eV": {"r²SCAN": 0.54, "HSE06": 0.56, "PBEsol": 0.49}, "agreement_between_methods": "The three methods agree on the sign. They span 0.07 eV, or 13% of their mean size.", "parts_in_r²SCAN_eV": {"initial_state": 0.57, "screening": -0.03}, "alignment_and_images_included_in_r²SCAN_eV": 0.31, "reference_sites_in_r²SCAN": [{"neighbours": "4 P at 2.56 Å", "Bader_charge_e": 0.82}]}], "structure_in_r²SCAN": {"shape": "One Ta lies on a 4-fold site of In, with 4 P at 2.40 Å.", "largest_force_eV_per_Å": 0.03, "triplet_above_the_closed_shell_at_this_structure_and_k_point_eV": 0.88, "nearest_and_most_shifted_atoms": {"columns": "atom, x, y and z (Å from the defect's middle), Bader charge (e), and initial-state shift (eV; In 3d and P 2p) from its own site in the perfect crystal, or for one of the defect's own atoms from its reference. The initial-state shifts of In are rough here, with the d shell frozen, which has moved them by up to 0.6 eV, or more than their size", "rows": ["Ta1 0.000 0.000 0.000 +1.57 –", "P2 -1.382 1.383 -1.383 -0.95 +0.63", "P3 -1.391 -1.381 1.382 -0.95 +0.63", "P4 1.382 1.392 1.382 -0.95 +0.63", "P5 1.383 -1.381 -1.391 -0.95 +0.63", "In6 2.964 -2.962 0.039 +0.83 +0.62", "In7 0.039 -2.963 2.964 +0.83 +0.62", "In8 2.963 -0.037 2.964 +0.83 +0.62", "In9 -0.046 -2.964 -2.971 +0.83 +0.62", "In10 -2.972 -2.964 -0.046 +0.83 +0.62", "In11 2.965 2.972 -0.045 +0.83 +0.62", "In12 2.966 0.047 -2.971 +0.83 +0.62", "In13 -0.046 2.971 2.966 +0.83 +0.62", "In14 -2.971 0.047 2.966 +0.83 +0.62", "In15 -2.970 2.971 0.040 +0.83 +0.63", "In16 -2.971 -0.039 -2.971 +0.83 +0.63", "In17 0.040 2.972 -2.971 +0.83 +0.63"]}, "primitive_cell_Å": ["2.9534 -2.9534 0.0000", "-2.9534 0.0000 -2.9533", "2.9534 2.9534 0.0000"], "supercell_matrix": [[-3, -6, -3], [-3, 0, 3], [-3, 0, -3]], "nearest_image_Å": 17.7}, "run_times": ["r²SCAN relaxation in VASP, with core levels and a triplet's single point (216 atoms): 1,226 s on 16 vCPUs (AMD EPYC).", "r²SCAN relaxation of the perfect cell in VASP, with core levels (216 atoms): 286 s on 16 vCPUs (Intel Xeon).", "r²SCAN single point in VASP, and its Bader charges in critic2, 2 runs (216 atoms): 414 to 446 s each on 16 vCPUs (AMD EPYC).", "r²SCAN single points without a core hole and with each, in VASP, from a semilocal warm-up, 4 runs (216 atoms): 763 to 1,411 s each on 16 vCPUs (AMD EPYC).", "HSE06 single point without a core hole, in VASP, from a semilocal warm-up, 4 runs (216 atoms): 1,569 to 2,700 s each on 16 vCPUs (AMD EPYC).", "HSE06 single point with a core hole, in VASP, from a semilocal warm-up, 4 runs (216 atoms): 1,794 to 2,738 s each on 16 vCPUs (AMD EPYC).", "PBEsol single points without a core hole and with each, in VASP, from a semilocal warm-up, 4 runs (216 atoms): 291 to 674 s each on 16 vCPUs (AMD EPYC).", "PBEsol single point without a core hole, in VASP, from a semilocal warm-up (216 atoms): 126 s on 16 vCPUs (Intel Xeon)."]}